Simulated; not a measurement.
{"material": "amorphous Nb₀.₅Ti₀.₅O₁.₃₇N₀.₅₉ on GaN", "family": "amorphous insulators on GaN and silicon carbide", "design": {"channel": "GaN", "host": "Ti", "guest": "Nb", "share": 0.5, "nitrogen": 0.3}, "what": "one cell of amorphous Nb₀.₅Ti₀.₅O₁.₃₇N₀.₅₉", "formula": "Nb18Ti18N22O48", "method": "Quenched from the melt with the learned potential PET-MAD, which also gave the vibrations, and relaxed with its cell in r²SCAN (our DFT code). The gap with vibrations is from one snapshot, so its difference from the gap at rest is noisy. A gap is at Γ. It passes over one filled level for every 20 anions, and up to as many empty ones that are spread over fewer than ten atoms. The optical permittivity is from r²SCAN in VASP.", "check_against_measurements": {"summary": "Barriers for holes were compared with 18 photoemission values from three groups, mostly of simple oxides on GaN. A change of insulator within one group's values was 0.63 eV off, against 1.03 eV for predicting no change, but among the metal oxides alone it was hardly better than predicting no change. Barriers for electrons failed the same check (1.6 eV off, no better than no change), and oxynitrides, the interface's own dipole and the other properties are unchecked.", "properties": {"barrier for holes": {"bar": "missed, with an error in a change of 0.63 eV, where 0.5 was allowed and predicting no change gives 1.03", "least_change_taken_as_resolved": "0.65 eV"}}, "failed": {"barrier for electrons": "an error in a change of 1.63 eV, against a bar of 0.50 and 1.60 for predicting no change"}}, "known_limit": "Against 12 measured cases on GaN and SiC, ten of this method's conduction edges were within about 0.8 eV, as often high as low. MgO's was about 3 eV too low, and that of an oxide of Al and Ti 1.5 eV too high. So a change in the barrier for electrons between insulators was no better than predicting none.", "caveats": ["By our own rule, a cell is partly crystallised if its cations' strongest Bragg peak is over half a perfect crystal's. Glassy ones have 0.15 to 0.4 of it, and some lie between.", "The hybrid's gaps of these glasses can miss those of real films by about 2 eV either way. Silica's is 9.9 eV against a measured 8.9 (Afanas'ev and Stesmans, 2000), and MgO's barriers on GaN are 2.3 eV for holes and 0.1 for electrons, against a measured 1.2 and 2.8 (Supardan and colleagues, 2019)."], "quench_ps": 13.8, "partly_crystallised": false, "density_g_cm3": 4.133, "optical_permittivity_zz": 6.189, "gap_ev": {"r2scan": 2.309, "hse06": 3.128, "dielectric_dependent_pbe0": 3.208, "dielectric_dependent_pbe0_with_vibrations": 3.009}, "cations": {"Nb": {"anions_around": 5.667, "median_bond_angstrom": 1.996}, "Ti": {"anions_around": 5.278, "median_bond_angstrom": 1.966}}, "largest_force_left_ev_angstrom": 0.054, "structure_from_learned_potential": {"lattice_angstrom": [[11.425, 0.0, 0.0], [0.0, 11.425, 0.0], [0.0, 0.0, 11.425]], "sites_fractional": [["Ti", 0.6963, 0.8019, 0.8579], ["Ti", 0.2721, 0.3239, 0.4074], ["Nb", 0.0809, 0.8892, 0.9718], ["O", 0.3577, 0.2242, 0.8865], ["N", 0.9973, 0.5707, 0.7244], ["Ti", 0.2239, 0.8284, 0.7578], ["O", 0.359, 0.5253, 0.9042], ["Ti", 0.6626, 0.3686, 0.3826], ["N", 0.2208, 0.2309, 0.2562], ["O", 0.3632, 0.3765, 0.5431], ["O", 0.5645, 0.1458, 0.8358], ["O", 0.4852, 0.5721, 0.7149], ["N", 0.1203, 0.3102, 0.4526], ["Ti", 0.2515, 0.2501, 0.0944], ["N", 0.6665, 0.9489, 0.7724], ["O", 0.1932, 0.5414, 0.5853], ["O", 0.8566, 0.7067, 0.281], ["O", 0.9563, 0.3516, 0.9966], ["N", 0.1955, 0.8902, 0.1209], ["Nb", 0.4993, 0.9746, 0.7765], ["O", 0.2568, 0.4876, 0.346], ["Nb", 0.9682, 0.1739, 0.0044], ["N", 0.2291, 0.9299, 0.8971], ["N", 0.478, 0.8843, 0.1478], ["O", 0.9917, 0.7989, 0.1088], ["Ti", 0.0898, 0.8627, 0.4798], ["Ti", 0.6259, 0.9935, 0.2191], ["Ti", 0.5387, 0.6823, 0.0842], ["O", 0.2206, 0.8741, 0.6014], ["Nb", 0.8782, 0.5113, 0.3223], ["Nb", 0.692, 0.727, 0.3342], ["N", 0.7861, 0.7349, 0.7383], ["N", 0.9871, 0.1488, 0.1672], ["N", 0.2581, 0.6733, 0.769], ["N", 0.1933, 0.4061, 0.081], ["O", 0.3469, 0.9531, 0.3779], ["Nb", 0.8522, 0.7104, 0.1018], ["O", 0.4139, 0.2926, 0.1085], ["O", 0.8829, 0.5439, 0.1505], ["Ti", 0.9343, 0.0266, 0.2808], ["Nb", 0.8001, 0.844, 0.5939], ["O", 0.8308, 0.3744, 0.3967], ["N", 0.9529, 0.1487, 0.4015], ["O", 0.4324, 0.0362, 0.6391], ["Nb", 0.3033, 0.038, 0.5285], ["Nb", 0.1545, 0.5387, 0.7553], ["O", 0.0058, 0.4032, 0.2341], ["Nb", 0.3397, 0.8965, 0.0369], ["O", 0.6942, 0.7607, 0.1397], ["N", 0.3403, 0.168, 0.4407], ["Nb", 0.8045, 0.1573, 0.524], ["O", 0.9877, 0.5543, 0.4321], ["O", 0.9498, 0.1847, 0.6297], ["O", 0.355, 0.7297, 0.0056], ["O", 0.4444, 0.0016, 0.9319], ["Ti", 0.4117, 0.5647, 0.3025], ["Ti", 0.422, 0.6605, 0.8323], ["O", 0.4131, 0.8336, 0.7665], ["O", 0.5948, 0.8802, 0.3437], ["O", 0.1212, 0.5439, 0.929], ["N", 0.1323, 0.1954, 0.9547], ["O", 0.6067, 0.0829, 0.0758], ["O", 0.14, 0.6296, 0.1411], ["Ti", 0.1465, 0.7724, 0.2288], ["N", 0.7172, 0.7476, 0.4926], ["Ti", 0.4423, 0.8242, 0.2929], ["Nb", 0.0219, 0.4803, 0.0592], ["N", 0.7723, 0.0051, 0.539], ["O", 0.1449, 0.7215, 0.4049], ["O", 0.6323, 0.5463, 0.0757], ["O", 0.2047, 0.1359, 0.6626], ["O", 0.4961, 0.4263, 0.3159], ["Ti", 0.719, 0.1238, 0.8024], ["N", 0.9613, 0.8328, 0.5615], ["Nb", 0.5567, 0.4075, 0.1252], ["Nb", 0.4686, 0.4968, 0.5689], ["O", 0.9804, 0.0121, 0.9499], ["Nb", 0.9299, 0.6866, 0.8165], ["N", 0.5664, 0.7208, 0.9179], ["Nb", 0.2181, 0.2189, 0.8123], ["O", 0.9154, 0.6046, 0.9676], ["N", 0.0599, 0.7965, 0.8317], ["O", 0.6116, 0.4387, 0.5265], ["Ti", 0.1474, 0.5642, 0.4422], ["O", 0.7323, 0.2073, 0.6753], ["O", 0.3072, 0.7307, 0.2634], ["Ti", 0.3637, 0.0952, 0.2834], ["O", 0.7141, 0.5486, 0.3412], ["O", 0.6731, 0.2216, 0.4364], ["O", 0.1837, 0.3687, 0.7652], ["N", 0.7842, 0.9954, 0.2452], ["O", 0.0437, 0.8956, 0.3164], ["O", 0.4222, 0.6126, 0.4681], ["N", 0.4188, 0.5398, 0.1324], ["Nb", 0.2745, 0.5492, 0.0461], ["O", 0.1363, 0.0302, 0.4796], ["O", 0.5887, 0.3112, 0.9936], ["Nb", 0.4947, 0.1684, 0.0013], ["O", 0.8228, 0.8022, 0.9559], ["O", 0.347, 0.0908, 0.1058], ["N", 0.5303, 0.6799, 0.2746], ["Ti", 0.0688, 0.1728, 0.5353], ["O", 0.5159, 0.1044, 0.2836], ["O", 0.8212, 0.1666, 0.9165], ["Ti", 0.0491, 0.2579, 0.2954], ["O", 0.6724, 0.3431, 0.2178]]}, "structure_after_r2scan": {"lattice_angstrom": [[11.234, -0.076, -0.209], [-0.076, 11.434, -0.113], [-0.209, -0.113, 11.296]], "sites_fractional": [["Ti", 0.6686, 0.7752, 0.8319], ["Ti", 0.2879, 0.3232, 0.404], ["Nb", 0.0548, 0.8673, 0.9764], ["O", 0.3746, 0.2291, 0.8801], ["N", 0.9959, 0.552, 0.7222], ["Ti", 0.1532, 0.8267, 0.7366], ["O", 0.3186, 0.5264, 0.8907], ["Ti", 0.6467, 0.3469, 0.3957], ["N", 0.2397, 0.239, 0.249], ["O", 0.3695, 0.3715, 0.5526], ["O", 0.5888, 0.1438, 0.8171], ["O", 0.4759, 0.5592, 0.7331], ["N", 0.1342, 0.3097, 0.4451], ["Ti", 0.2705, 0.2487, 0.0854], ["N", 0.6857, 0.9356, 0.776], ["O", 0.1987, 0.5458, 0.5853], ["O", 0.8414, 0.7495, 0.2556], ["O", 0.9554, 0.3437, 0.0068], ["N", 0.1823, 0.8597, 0.1195], ["Nb", 0.5142, 0.9694, 0.7754], ["O", 0.2675, 0.4847, 0.3511], ["Nb", 0.98, 0.1728, 0.9957], ["N", 0.2026, 0.91, 0.8866], ["N", 0.4542, 0.8703, 0.1427], ["O", 0.9772, 0.7633, 0.0937], ["Ti", 0.0957, 0.8658, 0.4797], ["Ti", 0.623, 0.9853, 0.1993], ["Ti", 0.5138, 0.703, 0.0865], ["O", 0.2298, 0.8733, 0.5902], ["Nb", 0.8625, 0.4854, 0.3377], ["Nb", 0.6992, 0.7609, 0.3394], ["N", 0.7722, 0.7099, 0.7237], ["N", 0.9941, 0.1467, 0.165], ["N", 0.2407, 0.6966, 0.764], ["N", 0.1993, 0.3978, 0.0723], ["O", 0.3385, 0.9518, 0.3703], ["Nb", 0.797, 0.6902, 0.0958], ["O", 0.4372, 0.2833, 0.0974], ["O", 0.8888, 0.555, 0.1756], ["Ti", 0.9326, 0.0343, 0.2766], ["Nb", 0.8243, 0.8614, 0.6302], ["O", 0.8179, 0.36, 0.4347], ["N", 0.954, 0.1534, 0.3997], ["O", 0.443, 0.0205, 0.6336], ["Nb", 0.3089, 0.0365, 0.525], ["Nb", 0.1591, 0.5435, 0.757], ["O", 0.0014, 0.3918, 0.236], ["Nb", 0.3167, 0.9147, 0.0286], ["O", 0.667, 0.801, 0.1388], ["N", 0.3542, 0.1656, 0.4413], ["Nb", 0.8154, 0.1826, 0.5297], ["O", 0.9917, 0.5362, 0.4301], ["O", 0.9671, 0.2297, 0.6224], ["O", 0.3502, 0.7278, 0.998], ["O", 0.4385, 0.9988, 0.918], ["Ti", 0.4125, 0.5819, 0.3064], ["Ti", 0.4109, 0.6653, 0.8425], ["O", 0.4836, 0.8083, 0.7649], ["O", 0.5868, 0.8979, 0.3438], ["O", 0.0998, 0.5604, 0.9403], ["N", 0.1399, 0.1883, 0.9431], ["O", 0.6128, 0.0921, 0.0612], ["O", 0.1322, 0.6057, 0.1583], ["Ti", 0.098, 0.7657, 0.2185], ["N", 0.7499, 0.8125, 0.4943], ["Ti", 0.4355, 0.828, 0.2964], ["Nb", 0.0064, 0.4873, 0.0673], ["N", 0.81, 0.0387, 0.6114], ["O", 0.1294, 0.7212, 0.3954], ["O", 0.6604, 0.5749, 0.1114], ["O", 0.2142, 0.1343, 0.6591], ["O", 0.5042, 0.4095, 0.3055], ["Ti", 0.7476, 0.1161, 0.7594], ["N", 0.9962, 0.8447, 0.6005], ["Nb", 0.5712, 0.4273, 0.1407], ["Nb", 0.4761, 0.4915, 0.5832], ["O", 0.9675, 0.9977, 0.9819], ["Nb", 0.9079, 0.6507, 0.8181], ["N", 0.5608, 0.6861, 0.9315], ["Nb", 0.2276, 0.2245, 0.8039], ["O", 0.8744, 0.5706, 0.9675], ["N", 0.0068, 0.7883, 0.8297], ["O", 0.618, 0.4275, 0.5344], ["Ti", 0.1525, 0.5642, 0.4378], ["O", 0.7428, 0.2445, 0.6674], ["O", 0.3169, 0.7073, 0.2788], ["Ti", 0.3594, 0.0945, 0.2791], ["O", 0.7464, 0.5885, 0.3767], ["O", 0.6633, 0.199, 0.4356], ["O", 0.187, 0.3707, 0.7602], ["N", 0.7752, 0.0064, 0.2475], ["O", 0.0277, 0.898, 0.3114], ["O", 0.4375, 0.6039, 0.4782], ["N", 0.4301, 0.5412, 0.1275], ["Nb", 0.2645, 0.5456, 0.049], ["O", 0.1377, 0.0321, 0.4714], ["O", 0.6218, 0.3384, 0.0002], ["Nb", 0.536, 0.1976, 0.9713], ["O", 0.7902, 0.7742, 0.9496], ["O", 0.3084, 0.0707, 0.107], ["N", 0.5401, 0.6874, 0.2916], ["Ti", 0.0773, 0.1823, 0.5278], ["O", 0.5109, 0.0992, 0.2614], ["O", 0.8519, 0.157, 0.8772], ["Ti", 0.0627, 0.2563, 0.2846], ["O", 0.709, 0.3863, 0.2376]]}, "run_times": ["r²SCAN and HSE06 on the channel's crystal in our DFT code (4 atoms): 11 s on 16 vCPUs (Intel Xeon).", "melt, quench and vibrations of the glass with PET-MAD, 6 runs (106 atoms): 2,206 to 2,935 s each on 4 vCPUs (AMD EPYC).", "r²SCAN relaxation of the glass in our DFT code, with no result: 943 s on 16 vCPUs (Intel Xeon).", "r²SCAN relaxation of the glass in our DFT code, 5 runs (106 atoms): 494 to 1,170 s each on 16 vCPUs (Intel Xeon).", "levels of the glass in our DFT code, once with HSE06 and twice with dielectric-dependent PBE0, 5 runs (106 atoms): 465 to 590 s each on 16 vCPUs (Intel Xeon).", "melt and quench of the insulator on the channel with PET-MAD, 10 runs (288 atoms): 866 to 2,618 s each on 16 vCPUs (AMD EPYC, Intel Xeon).", "r²SCAN relaxation of the stack in our DFT code, 10 runs (378 atoms): 513 to 1,168 s each on 16 vCPUs (Intel Xeon)."]}